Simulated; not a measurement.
{"formula": "Sn3GeO8", "space_group": "Immm", "property": "point defect", "of": {"defect": "Sn on Ge's site"}, "method": {"name": "HSE06 supercell at one k-point, with the atoms relaxed from where r²SCAN left them after a search in PBEsol, and corrected for its size, with r²SCAN's changes of energy in a larger supercell of 252 atoms", "program": "VASP 6.6.1, with our DFT code for the band gap and the permittivities, and pydefect 0.10.1 for the correction", "known_error": "This sort of defect wasn't checked systematically, but donors' levels deeper than 0.1 eV were 0.3 eV from measured ones on average, and anion vacancies' 0.5 eV; those tests had no larger supercell and no relaxation in the hybrid."}, "notes": ["Charges from +2 to −2 were calculated, in a supercell of 96 atoms whose images lie 11.2 Å apart. There, at one mean-value k-point, away from Γ, VASP relaxed 19 defect structures with PBEsol, and then, with r²SCAN, the best at each charge that the defect held. A relaxation stops, often at its first step in the second functional, once it is predicted to gain under 4 meV more in the first or 8 meV in the second, and that gain is counted. One that runs out of steps may have up to 50 meV left. The size correction (after Kumagai and Oba) uses a static permittivity of 10.2 to 13.8 by axis.", "An electron that might trap itself beside it wasn't sought. Only the nearest neighbours are listed, so longer bonds may be left out.", "The remaining notes are on the crystal's structure and ground state.", "The gap of an oxide of Zn, Cd, In or tetravalent Sn in r²SCAN is often half the real one."], "caution": "Some of these results are doubtful; see the notes after them.", "values": {"host_band_gap_eV": 2.89, "stable_charges": [0], "further_charges_may_be_stable": true, "transition_levels": []}, "structure": {"cell": {"a": 6.239, "b": 6.609, "c": 6.627}, "sites": [["Sn", "2a", 0, 0, 0], ["Sn", "4f", 0.2494, 0.5, 0], ["Ge", "2b", 0, 0.5, 0.5], ["O", "4g", 0, 0.3028, 0], ["O", "4h", 0, 0.2028, 0.5], ["O", "8m", 0.2675, 0, 0.1874]], "relaxed_in": "r²SCAN", "starting_structure": "an ordered model of a disordered alloy, made by putting other elements into a structure from the Materials Project or the Crystallography Open Database and relaxing it with the learned potential PET-OMat"}, "ground_state": {"method": "r²SCAN", "program": "our DFT code", "energy_above_hull_meV_per_atom": 35, "magnetic_order": "none"}, "notes_on_the_results": {"notes": ["VASP then relaxed the perfect cell and three of the defect's structures in HSE06, on the same lattice. The perfect cell's atoms moved by up to 0.01 Å, which gained 0.01 eV, and the defect's structures were given the same moves beforehand. The valence-band top is the perfect cell's highest level, moved by r²SCAN's step from its k-point to the true top. The gap of 2.89 eV is HSE06's by our DFT code on r²SCAN's structure, plus the 0.02 eV by which relaxing widened it at the cell's k-point. These values leave out spin–orbit coupling, which hardly changes the ground state's gap.", "The study in r²SCAN has these doubts. A hole traps itself beside it by 0.12 eV, and in the perfect crystal by 0.24 eV, so the defect hardly binds it, and the energy and levels at a charge of +1 aren't counted. The hybrid started only from its structures, so a level beside a charge of +1 isn't settled here either.", "With r²SCAN, VASP also relaxed the states that are stable or nearly so in a larger supercell, of 252 atoms whose images lie 14.6 Å apart, and corrected them likewise. That changed their energies by −0.04 eV at +1 and −0.03 eV at 0. HSE06 wasn't run in that cell, and its energies at those charges are given the same changes.", "The defect is neutral at every Fermi level, with no level found in the gap. No positive state was found to be stable in the gap (though the crossing (+1/0) lies only 0.22 eV inside the valence band). No negative state was found to be stable in the gap.", "Counting from the valence-band top, the study from r²SCAN's energies, in HSE06's gap of 2.87 eV on r²SCAN's structure, has (+1/0) at 0.12 eV. That study's energy at a charge of +1 isn't plain r²SCAN's, whose self-interaction tends to spread a carrier. The trapped hole's energy is taken from its orbital, as calculated in the same structure without that carrier. Not all of that study's levels are settled.", "At a charge of 0, it has 6 O at 2.05 Å, where Ge had 6 O at 1.91 to 1.97 Å.", "The defect's own relaxation in HSE06 gained 0.07 eV at +2, 0.02 eV at +1 and 0.00 eV at 0.", "HSE06 often makes so wide a gap too narrow, by a few tenths of an eV or, in the widest, by over 2 eV, so levels may lie further from one edge or both than is given, and one just inside the true gap may be missed."]}, "run_times": {"this_property": ["Our DFT code, r²SCAN single point (12 atoms, 4×4×4 k-mesh): 4 s on 4 vCPUs (AMD EPYC).", "Our DFT code, HSE06 single point (12 atoms, 4×4×4 k-mesh): 16 s on 16 vCPUs (AMD EPYC).", "Our DFT code, r²SCAN single point with band energies (12 atoms, 5×5×5 k-mesh, bands at 4 k-points): 7 s on 4 vCPUs (AMD EPYC).", "Our DFT code, r²SCAN DFPT Γ-point phonons, permittivity and Born charges with their ground state (12 atoms, 108 k-points, further k-points of its own for the field's response): 29 s on 16 vCPUs (AMD EPYC).", "pydefect, finite-size charge corrections, 25 runs: 2 to 5 s each on 4 vCPUs, summing to 63 s.", "Its runs, timed or not, include those on the perfect crystal, and the semilocal search for the defect's structures."]}}